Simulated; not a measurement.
{"formula": "Y2CuGa", "space_group": "Fm-3m", "property": "plasma frequency and Fermi velocity", "method": {"name": "r²SCAN", "program": "The DFT code and BoltzTraP2 26.3.1", "known_error": "In our tests on 28 metals, its plasma frequencies missed the measured ones by 13% in the median and were mostly too high, most of all in the magnets Fe and FeSn, at 1.7 and 2.6 times the measured."}, "notes": ["BoltzTraP2 interpolated the bands from 511 irreducible k-points. The sums over the Fermi surface are at 300 K, without spin–orbit coupling. The plasma frequency is Drude's, unscreened. All electrons are taken to have one mean free path λ, which isn't calculated. Correlations that make electrons heavier are left out."], "structure": {"cell": {"a": 7.058}, "sites": [["Y", "8c", 0.25, 0.25, 0.25], ["Cu", "4a", 0, 0, 0], ["Ga", "4b", 0.5, 0.5, 0.5]], "relaxed_in": "r²SCAN", "starting_structure": "a calculated one from the Alexandria database"}, "values": {"plasma_frequency_eV": 3.14, "rms_fermi_velocity_1e5_m_per_s": 3.73, "resistivity_times_mean_free_path_1e-16_ohm_m2": 19.8}, "ground_state": {"method": "r²SCAN", "program": "dft", "energy_above_hull_meV_per_atom": 44, "magnetic_order": "none"}, "notes_on_the_results": {"notes": ["On their own k-mesh, these sums have 0.60 states per eV and atom at the Fermi level."]}, "run_times": {"this_property": ["r²SCAN single point with band energies, 7 runs (4 atoms, 8×8×8 k-mesh): from 6 s (bands at 220 k-points) to 12 s (bands at 511 k-points) on 4 vCPUs (AMD EPYC), summing to 67 s.", "BoltzTraP2, band interpolation and Boltzmann transport, 4 runs (4 atoms, 3 bands): from 6 s (45 irreducible k-points) to 12 s (511 irreducible k-points) on 4 vCPUs (AMD EPYC), summing to 34 s.", "Together these used 6.7 vCPU-minutes."]}}